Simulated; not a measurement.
{"formula": "RbTiO(PO4)", "space_group": "Pna2_1", "property": "relaxed structure and ground state", "method": {"name": "HSEsol", "program": "dft", "in_general": "The crystal is relaxed with density functional theory in a plane-wave PAW code, using HSEsol, a hybrid of PBEsol with a quarter of exact exchange at short range, with spin. DFT starts from a learned potential's guess (PET-MAD or PET-OMat) where that lies near the starting structure, and from the starting structure too where the guess goes far. A few collinear magnetic orders are tried wherever a moment survives, and the relaxation keeps the starting symmetry unless such an order lowers it. All this is at 0 K, for perfectly ordered crystals, without zero-point energy, spin–orbit coupling, a Hubbard U or long-range dispersion forces. Here r²SCAN relaxes each crystal first and searches its magnetic orders. HSEsol then relaxes it again on a coarser k-mesh, and its energy is corrected to the usual mesh by the change that r²SCAN shows between the two. In HSE06, where we tested it, that leaves an error of about 2 meV per atom in an insulator, and up to 20 in a metal. Where both functionals give a crystal no moments and a gap of over 0.15 eV, and r²SCAN shows that the coarser mesh displaces its structure, that is corrected in the same way.", "caveats": ["HSEsol keeps HSE06's screening length, which HSE06's authors chose partly by its agreement with 13 solids' measured band gaps, and this crystal may have been among them."]}, "structure": {"cell": {"a": 12.868, "b": 6.461, "c": 10.477}, "sites": [["Rb", "4a", 0.1065, 0.1912, 0], ["Rb", "4a", 0.1184, 0.7823, 0.2499], ["Ti", "4a", 0.1289, 0.4991, 0.5658], ["Ti", "4a", 0.2467, 0.7626, 0.8153], ["P", "4a", 0.0005, 0.3364, 0.3106], ["P", "4a", 0.18, 0.0029, 0.5583], ["O", "4a", 0.0145, 0.4822, 0.423], ["O", "4a", 0.014, 0.5367, 0.6876], ["O", "4a", 0.0953, 0.8023, 0.8321], ["O", "4a", 0.0983, 0.2036, 0.2901], ["O", "4a", 0.1135, 0.1934, 0.5863], ["O", "4a", 0.1138, 0.8125, 0.529], ["O", "4a", 0.2212, 0.4586, 0.4287], ["O", "4a", 0.2227, 0.5517, 0.6815], ["O", "4a", 0.2488, 0.4595, 0.1726], ["O", "4a", 0.249, 0.5428, 0.9424]], "relaxed_in": "HSEsol", "starting_structure": "a measured one from the Crystallography Open Database", "before_relaxation": {"space_group": "Pna2_1", "cell": {"a": 12.963, "b": 6.503, "c": 10.561}, "sites": [["Rb", "4a", 0.1055, 0.1921, 0], ["Rb", "4a", 0.115, 0.7835, 0.2488], ["Ti", "4a", 0.1271, 0.4997, 0.5745], ["Ti", "4a", 0.2483, 0.768, 0.8231], ["P", "4a", 0.0003, 0.3331, 0.3169], ["P", "4a", 0.1799, 0.0019, 0.5623], ["O", "4a", 0.0145, 0.4791, 0.4286], ["O", "4a", 0.0136, 0.5389, 0.6943], ["O", "4a", 0.0945, 0.8062, 0.8376], ["O", "4a", 0.0981, 0.2018, 0.2952], ["O", "4a", 0.1129, 0.1904, 0.5901], ["O", "4a", 0.1138, 0.8115, 0.5322], ["O", "4a", 0.222, 0.4607, 0.4315], ["O", "4a", 0.2226, 0.5451, 0.6845], ["O", "4a", 0.2479, 0.4579, 0.1743], ["O", "4a", 0.249, 0.5437, 0.9474]]}}, "values": {"volume_Å3_per_atom": 13.61, "density_g_per_cm3": 3.73, "formation_energy_eV_per_atom": -2.819, "band_gap_eV": 4.93, "least_direct_gap_eV": 4.93, "magnetic_order": "none"}, "measured": ["Measured at 293 K: a = 12.963 Å, b = 6.503 Å and c = 10.561 Å (Norberg et al., Acta Crystallographica B, 2003; COD 2103975). The relaxed volume is 2.2% smaller. In the measured cell, the relaxed fractional coordinates put every atom within 0.08 Å of its measured place."], "notes_on_the_results": {"notes": ["Relaxed RbTiO(PO₄): space group Pna2_1, 64 atoms in the primitive cell, 13.61 Å³ per atom, 3.73 g/cm³", "Neighbours: Rb1 and Rb2 have 9 O at 2.74 to 3.44 Å [1 more O at 3.70 to 3.77 Å]. Ti1 and Ti2 have 6 O at 1.74 to 2.10 Å [TiO₆ octahedron, uneven bonds, angles 81 to 101°]. P1 and P2 have 4 O at 1.52 to 1.54 Å. O1, O2, O4, O6, O9 and O10 have 1 P at 1.52 to 1.54 Å, 1 Ti at 1.95 to 2.10 Å (P–O–Ti 132 to 134°) and 2 Rb at 2.74 to 3.13 Å. O3 has 1 P at 1.54 Å, 1 Ti at 1.97 Å (P–O–Ti 135°) and 1 Rb at 3.07 Å. O5 has 1 P at 1.53 Å, 1 Ti at 2.00 Å (P–O–Ti 136°) and 1 Rb at 3.44 Å. O7 has 2 Ti at 1.78 and 1.88 Å (139° apart) and 2 Rb at 2.78 and 3.10 Å. O8 has 2 Ti at 1.74 and 1.98 Å (137° apart) and 2 Rb at 2.78 and 3.04 Å. The shortest Rb–P distance is 3.32 Å, Ti–Ti 3.43 Å, Rb–Ti 3.62 Å and Rb–Rb 3.72 Å.", "Formation energy: −2.819 eV per atom, from bcc Rb (space group Im-3m), ω-Ti (space group P6/mmm, ferrimagnetic in the lowest state that our search found in HSEsol, unlike the real metal; HSEsol puts this form 27 meV per atom lower than hcp Ti), black P (space group Cmce; measured enthalpies start from red P or else from white P, which lies higher) and O₂ molecules.", "Magnetism: no moments.", "r²SCAN had relaxed the crystal to 13.96 Å³ per atom.", "Band gap (HSEsol): 4.93 eV, direct, at the zone-boundary point k = (0, 0.5, 0.5). On this structure r²SCAN's gap is 3.70 eV, and direct. Here k is in the reciprocal axes of the conventional cell."]}, "run_times": {"this_calculation": ["The learned potential PET-MAD, first guess at the structure, which DFT may not use (64 atoms): 24 s on 4 vCPUs (Intel Xeon).", "r²SCAN single point, 3 runs (64 atoms): from 27 s (12 k-points, spin-polarised) to 47 s (54 k-points) on 16 vCPUs (AMD EPYC), summing to 1.8 min.", "r²SCAN single point (64 atoms, 4 k-points): 49 s on 4 vCPUs (AMD EPYC).", "r²SCAN relaxation (64 atoms, 12 k-points, 6 steps): 30 s on 16 vCPUs (AMD EPYC).", "HSEsol relaxation (64 atoms, 4 k-points, 10 steps): 38 min on 16 vCPUs (Intel Xeon).", "r²SCAN single point with band energies, 3 runs (64 atoms, 12 k-points): from 33 s (bands at 20 k-points) to 1.9 min (bands at 39 k-points) on 16 vCPUs, summing to 3.1 min.", "HSEsol single point (64 atoms, 8 k-points): 2.2 min on 32 vCPUs (AMD EPYC).", "Together these used 13 vCPU-hours."]}}